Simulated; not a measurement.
{"formula": "K2NiTiS4", "space_group": "C2/c", "property": "magnetic ordering temperature, exchange couplings and magnons", "method": {"name": "r²SCAN+rVV10 fit to collinear orders' energies, with a classical Monte Carlo", "program": "The DFT code and UppASD 6.0.2", "known_error": "On insulators in our tests, it came within a quarter of the measured ordering temperature for 8 of 17, and was mostly too high."}, "notes": ["These values belong to the calculated collinear order, which may well not be the real one, and another order would have others.", "The couplings are from the energies of collinear orders, with the relaxed crystal held. 13 runs were made, in cells of up to 64 atoms. The k-meshes have 8 to 12 points.", "The Curie–Weiss temperature is much rougher than an ordering temperature, and can have the wrong sign where couplings compete.", "A coupling's neighbours are the number of such pairs that an atom of its first site has, on average.", "With the same couplings, quantum spins S would have mean-field and Curie–Weiss temperatures (S + 1)/S times as large as these classical ones.", "For Cr, Mn, Fe and Ni, r²SCAN's couplings are about 1.2 to 2.2 times too strong (judging by Alaei et al., arXiv:2504.15764). Classical spins order too low, which partly hides that in the temperature.", "The remaining notes are on the crystal's structure and ground state.", "Without a U, the gap in r²SCAN+rVV10 of a compound with moments on an open d shell can be several times too narrow.", "r²SCAN+rVV10 can choose the wrong magnetic order, or give one to a crystal that really has none."], "caution": "Some of these results are doubtful; see the notes after them.", "structure": {"cell": {"a": 5.574, "b": 22.778, "c": 6.954, "beta": 113.32}, "sites": [["K", "4e", 0, 0.0529, 0.25], ["K", "4e", 0, 0.6957, 0.25], ["Ni", "4e", 0, 0.3695, 0.25], ["Ti", "4e", 0, 0.8753, 0.25], ["S", "8f", 0.1407, 0.1798, 0.5466], ["S", "8f", 0.1466, 0.4284, 0.0555]], "relaxed_in": "r²SCAN+rVV10", "starting_structure": "a calculated one from the Alexandria database"}, "values": {"neel_temperature_K": 12, "mean_field_temperature_K": 28, "curie_weiss_temperature_K": -25, "model_keeps_the_order": null, "magnon_bandwidth_meV": null, "mean_spins_with_what_they_induce_μB": {"Ni": 2.0}, "chief_couplings": [{"pair": "Ni–Ni", "distance_Å": 5.57, "neighbours": 2, "spins": "opposed", "J_meV": -3.13}, {"pair": "Ni–Ni", "distance_Å": 6.47, "neighbours": 1, "spins": "parallel", "J_meV": 0.26}, {"pair": "Ni–Ni", "distance_Å": 6.47, "neighbours": 1, "spins": "opposed", "J_meV": 0.25}, {"pair": "Ni–Ni", "distance_Å": 6.89, "neighbours": 2, "spins": "parallel", "J_meV": 0.16}, {"pair": "Ni–Ni", "distance_Å": 6.95, "neighbours": 2, "spins": "parallel", "J_meV": -0.05}, {"pair": "Ni–Ni", "distance_Å": 6.98, "neighbours": 2, "spins": "opposed", "J_meV": -0.42}]}, "ground_state": {"method": "r²SCAN+rVV10", "program": "dft", "energy_above_hull_meV_per_atom": 50, "magnetic_order": "antiferromagnetic"}, "notes_on_the_results": {"notes": ["They are fitted to E = −Σ J e·e over pairs of unit vectors, so a positive J favours parallel spins. There are 7 couplings, out to 7.0 Å, which take in those of longer bonds. The fit misses the energies by 0.01 meV per spin, where those energies span 7.7 meV per spin.", "All of one atom's couplings add up to: Ni +7.33 meV. In such a sum each counts as positive where it favours this order. In the model, parallel spins lie 6.8 meV per spin above this order, with the structure held.", "Cooled in UppASD, the model ends in a spiral or canted state, 0.01 meV per spin below this order. That gain is 0.4% of the cooled state's energy. In that state the Ni–Ni pairs at 6.47 Å that are opposed in this order have a mean cosine of +0.01, and the Ni–Ni pairs at 6.47 Å that are parallel in this order have a mean cosine of +0.33. The gain is under twice what the fit misses its own energies by, so it doesn't show which state is really lower.", "In a classical Monte Carlo (UppASD) the cooled state orders at 12 K, against 28 K in mean field. That state isn't the collinear order that was calculated, but is nearly level with it and has no net moment either, so its temperatures are taken for the crystal's.", "The remaining notes are on the crystal's structure and ground state.", "The crystal's relaxation began in space group Fddd with 16 atoms in the primitive cell, and didn't keep that symmetry."]}, "run_times": {"this_property": ["r²SCAN+rVV10 single point, 13 runs (spin-polarised): from 13 s (32 atoms, 12 k-points) to 71 s (64 atoms, 8 k-points) on 16 vCPUs (Intel Xeon), summing to 8.7 min.", "UppASD, classical Heisenberg Monte Carlo temperature scan with the model's ground state and spin waves (4 spins and 20 couplings per cell, supercells of some thousands of spins): 2.6 min on 16 vCPUs (AMD EPYC).", "Together these used 3.0 vCPU-hours."]}}